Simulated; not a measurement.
{"formula": "Ni5Rh2Zn", "space_group": "Fmmm", "property": "optical response and colour of a metal", "method": {"name": "r²SCAN", "program": "dft", "known_error": "In our tests on 21 metals, its reflectance near 633 nm missed the measured one by 4 percentage points in the median, but by 19 to 28 in copper, TiN and AuAl₂, and in an earlier test by 38 in VN."}, "notes": ["The spectrum is that of independent particles, without local fields or spin–orbit coupling. The free electrons' damping isn't calculated, but taken as 0.1 eV. The transitions between bands are smeared by 0.1 eV, and their lifetimes, which would smooth peaks and dips, are left out.", "A reflectance is a flat surface's at normal incidence, and the colour is that of its mirror reflection in daylight. They and ε are means over polarisations. The film is free-standing and has that mean ε, and the sunlight is AM1.5G. The sphere is far smaller than the wavelength, and a value for a range is a mean over photon energy.", "These are the figures of the magnetic order that is given, and can change much with that order. The plasma energy and colour can be far off if the moments are false.", "The lowest plasmon is taken as the first energy at which ε₁ rises through zero with an ε₂ under 2, or under 5 if that zero is sharp.", "The remaining notes are on the crystal's structure and ground state.", "r²SCAN can give a metal moments that are too large, or that the real one lacks, and can choose the wrong order."], "caution": "The crystal's structure or ground state is in some doubt; see the notes after the results.", "structure": {"cell": {"a": 5.157, "b": 7.193, "c": 10.162}, "sites": [["Ni", "4a", 0, 0, 0], ["Ni", "16j", 0.25, 0.25, 0.1232], ["Rh", "8i", 0, 0, 0.2447], ["Zn", "4b", 0, 0, 0.5]], "relaxed_in": "r²SCAN", "starting_structure": "a calculated one from the Alexandria database"}, "values": {"unscreened_plasma_energy_of_free_electrons_eV": 5.26, "least_unscreened_plasma_energy_over_polarisations_eV": 5.04, "polarisation_of_plasmon_and_onset": "none, as they are those of the mean ε", "lowest_plasmon_eV": null, "interband_onset_eV": null, "reflectance_percent": {"450 nm": 65, "550 nm": 67, "633 nm": 71, "650 nm": 71}, "permittivity_at_633_nm": {"ε1": -16, "ε2": 24}, "interband_ε2": {"0.5 eV": 114, "0.75 eV": 93, "1 eV": 62, "1.25 eV": 43, "1.5 eV": 35, "2 eV": 23, "3 eV": 13, "5 eV": 5.2}, "plasmonic_quality_−ε1/ε2_at_633_nm": 0.66, "colour_CIELAB": {"L*": 86, "a*": 1, "b*": 2, "C*": 3}, "sunlight_absorbed_by_an_opaque_piece_percent": 28, "daylight_through_a_10_nm_film_percent": 19, "width_of_hyperbolic_range_eV": 0.0, "absorption_of_a_small_sphere_in_water_um2_per_um3": {"400 to 700 nm": 13, "700 to 1350 nm": 2.9}, "mean_interband_ε2_from_800_to_2500_nm": 67}, "ground_state": {"method": "r²SCAN", "program": "dft", "energy_above_hull_meV_per_atom": 60, "magnetic_order": "ferromagnetic"}, "notes_on_the_results": {"notes": ["The free electrons' plasma energy is 5.26 eV (5.5 along a, 5.3 along b and 5.0 along c). The mean ε₁ first rises through zero at 9.89 eV, but with an ε₂ of 2.4 that is too damped to count as a plasmon. With such a loss a zero counts only if its width is under a fifth of its energy, and this one's width is 8.49 eV. The mean ε has no plasmon up to 24 eV.", "The mean ε₂ of the transitions between bands is already over 1 at 0.3 eV, the lowest energy that is looked at, so no onset is given.", "At 633 nm, depending on the polarisation, it reflects 72% along a, 71% along b and 69% along c, a contrast of 3 points.", "The absorption of a small sphere of it in water has no strong, clear peak between 0.5 and 5 eV, but rises to 95 μm² per μm³ by 5 eV. The sphere's plasmon needs ε₁ near −3.5 and a small ε₂.", "The remaining notes are on the crystal's structure and ground state.", "The ground state leaves out spin–orbit coupling, which is strong on Rh, and can change or remove the moments, and with them the order and any gap."]}, "run_times": {"this_property": ["r²SCAN single point with independent-particle optics (8 atoms, 1,024 k-points, 512-point k-mesh for the optics, 138 bands, k·p interpolation between the k-points, spin-polarised): 89 s on 16 vCPUs (AMD EPYC)."]}}